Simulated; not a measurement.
{"formula": "NiMnVS4", "space_group": "Imma", "property": "band gap", "method": {"name": "HSE06, without phonons or spin–orbit coupling", "program": "dft", "known_error": "In our tests HSE06 and r²SCAN disagreed on which magnets are half-metals, as on Co₂MnSi and Co₂FeSi, and we have no test of one spin's gap against measurement."}, "notes": ["HSE06 exaggerates a metal's splitting of the spins, and can make a half-metal of one that really has no such gap, or no moments.", "The calculation keeps the crystal's symmetry, so it could miss a gap that needs orbitals or charges to order, or atoms to pair.", "The remaining notes are on the crystal's structure and ground state.", "Without a U, r²SCAN can turn an insulating sulfide or selenide with moments into a metal, as r²SCAN did GaV₄S₈ in our tests, though most such metals had no gap in HSE06 either.", "r²SCAN can give a metal moments that are too large, or that the real one lacks, and can choose the wrong order."], "caution": "Some of these results are doubtful; see the notes after them.", "structure": {"cell": {"a": 6.773, "b": 7.013, "c": 9.896}, "sites": [["Ni", "4e", 0, 0.25, 0.6274], ["Mn", "4a", 0, 0, 0], ["V", "4c", 0.25, 0.25, 0.25], ["S", "8h", 0, 0.0081, 0.2447], ["S", "8i", 0.2444, 0.25, 0.0068]], "relaxed_in": "r²SCAN", "starting_structure": "a calculated one from the Alexandria database"}, "values": {"band_gap_eV": 0.0, "gap_of_one_spin_eV": 1.28}, "ground_state": {"method": "r²SCAN", "program": "dft", "energy_above_hull_meV_per_atom": 0, "band_gap_eV": 0.0, "magnetic_order": "ferrimagnetic"}, "notes_on_the_results": {"notes": ["The valence and conduction bands overlap, by at least 0.63 eV.", "It is a half-metal in HSE06: the minority spin has a gap of 1.28 eV, with the Fermi level about 0.2 eV above the gap's lower edge.", "HSE06's state is the lower of two that were found with the d or f orbitals filled differently, by 2 meV per atom.", "In r²SCAN it isn't a half-metal."]}, "run_times": {"this_property": ["HSE06 single point with band energies, 2 runs (14 atoms, 4×4×4 k-mesh, bands at 10 k-points, spin-polarised): 94 s to 2.3 min each on 16 vCPUs (AMD EPYC).", "PBEsol+U single point, 2 runs (14 atoms, 16 k-points, spin-polarised): 20 to 26 s each on 4 vCPUs (AMD EPYC).", "PBEsol+U search for the lowest filling of the orbitals (14 atoms, 16 k-points, spin-polarised, light settings): 2.2 min on 4 vCPUs (AMD EPYC).", "PBEsol+U single point, 6 runs (14 atoms, 16 k-points, spin-polarised): 10 to 15 s each on 4 vCPUs (AMD EPYC), summing to 75 s.", "Together these used 79 vCPU-minutes."]}}